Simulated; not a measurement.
{"formula": "Ca2TaIr3", "space_group": "P6_3/mmc", "property": "electric field gradients and quadrupole couplings", "method": {"name": "r²SCAN", "program": "dft", "known_error": "These runs use's own PAW data, which differ from the ground state's."}, "notes": ["The gradients are for atoms at rest. Vzz is the tensor's principal value of largest size. A coupling is the size of eQVzz/h, for the isotope's tabulated quadrupole moment Q (Stone, IAEA, INDC(NDS)-0833, 2021).", "Spin–orbit coupling is left out, which can move the gradients at and beside Ta and Ir. In our tests it moved some heavy elements' by next to nothing, and Bi's in Bi₂Se₃ by over half."], "caution": "Some of these results are doubtful; see the notes after them.", "structure": {"cell": {"a": 5.657, "c": 8.043}, "sites": [["Ca", "4f", "1/3", "2/3", 0.0695], ["Ta", "2a", 0, 0, 0], ["Ir", "6h", 0.8268, 0.6536, 0.25]], "relaxed_in": "r²SCAN", "starting_structure": "a guess, made by putting other elements into another crystal's structure, and relaxing or resizing it with learned potentials"}, "values": {"sites": {"Ca": {"Vzz_1e21_V_per_m2": 2.43, "asymmetry": 0.0, "isotope": "43Ca", "quadrupole_coupling_size_MHz": 2.4, "highest_NQR_line_MHz": 0.514}, "Ta": {"Vzz_1e21_V_per_m2": -36.2, "asymmetry": 0.0, "isotope": "181Ta", "quadrupole_coupling_size_MHz": 2778, "highest_NQR_line_MHz": 595}, "Ir": {"Vzz_1e21_V_per_m2": 36.0, "asymmetry": 0.25, "Vzz_axis": "along c", "isotope": "191Ir", "quadrupole_coupling_size_MHz": 711, "highest_NQR_line_MHz": 359}}}, "ground_state": {"method": "r²SCAN", "program": "dft", "energy_above_hull_meV_per_atom": 0, "magnetic_order": "none"}, "notes_on_the_results": {"notes": ["By Löwdin's projections in the DFT code, Ir's d orbitals hold 8.05 electrons, and dxy + dx²−y² − (dxz + dyz)/2 − dz² is −0.03, with z along the axis of Vzz. These counts move charge from anions to cations, so they compare only between sites with like neighbours, and to about 0.03 electron. A positive imbalance makes Vzz more positive, but uneven p orbitals, which aren't counted, often outweigh it.", "The gradient at Ir is less sure than the known error says.", "At Ca and Ta, a coarser mesh of k-points may change the gradient by up to a quarter, or by 0.04 × 10²¹ V/m² where it is small."]}, "run_times": {"this_property": ["r²SCAN single point with electric field gradients (12 atoms, 968 k-points): 81 s on 4 vCPUs (Intel Xeon).", "r²SCAN single point with electric field gradients on a coarser k-mesh as a check (12 atoms, 486 k-points): 52 s on 4 vCPUs (Intel Xeon).", "r²SCAN single point (12 atoms, 486 k-points): 31 s on 4 vCPUs (AMD EPYC).", "Together these used 11 vCPU-minutes."]}}